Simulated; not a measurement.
{"formula": "ScAuSn", "space_group": "F-43m", "property": "electronic permittivity and Born charges", "method": {"name": "HSE06 perturbation theory, with the ions held, on the structure from r²SCAN", "program": "dft", "known_error": "In our tests of HSE06 on 19 crystals without moments, the electronic permittivity was typically 2% from the measured one, and at worst 35% too low."}, "notes": ["The indices and the reflectance, at normal incidence, hold well below the gap and above the vibrations, and the polarisability is by Clausius and Mossotti's relation.", "The structure's stability wasn't tested in HSE06.", "The remaining notes are on the crystal's structure and ground state.", "In an intermetallic compound, boride, carbide or silicide of a transition metal, the gap in r²SCAN can be too wide as well as too narrow.", "With spin–orbit coupling a gap in r²SCAN is usually too narrow, so it needn't be nearer the real one than the gap without."], "caution": "Some of these results are doubtful; see the notes after them.", "structure": {"cell": {"a": 6.464}, "sites": [["Sc", "4a", 0, 0, 0], ["Au", "4c", 0.25, 0.25, 0.25], ["Sn", "4b", 0.5, 0.5, 0.5]], "relaxed_in": "r²SCAN", "starting_structure": "a measured one from the Crystallography Open Database"}, "values": {"electronic_permittivity": 17.1, "refractive_index": 4.14, "principal_refractive_indices": [4.139, 4.139, 4.139], "birefringence": 0.0, "reflectance_below_the_gap": 0.373, "electronic_polarisability_Å3_per_formula_unit": 13.6, "electronic_permittivity_tensor": [[17.1, 0, 0], [0, 17.1, 0], [0, 0, 17.1]], "born_charges_e": [{"site": "Sc", "mean": 1.69}, {"site": "Au", "mean": -2.16}, {"site": "Sn", "mean": 0.48}]}, "ground_state": {"method": "r²SCAN", "program": "dft", "energy_above_hull_meV_per_atom": 0, "magnetic_order": "none"}, "notes_on_the_results": {"notes": ["Where the gap without exact exchange is narrow or closed, as it is here, HSE06's electronic permittivity can be far off.", "Spin–orbit coupling more than halves the gap in r²SCAN, so these values, which leave it out, may be far off."]}, "run_times": {"this_property": ["HSE06 single point (3 atoms, 5×5×5 k-mesh): 8 s on 16 vCPUs (AMD EPYC).", "HSE06 DFPT permittivity and Born charges with their ground state (3 atoms, 5×5×5 k-mesh, 6×6×6 k-mesh for the field's response in a reduced basis, 3×3×3 k-mesh for the exact exchange in that response): 72 s on 16 vCPUs (AMD EPYC).", "Together these used 21 vCPU-minutes."]}}